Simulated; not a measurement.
{"series": "Guests making the same hops into vacancies of amorphous TiSi, in which only the guest changes", "guest": "W", "host": "amorphous TiSi", "what": "One W atom on a site of Ti, hopping into a vacancy of that site's element beside it. A real glass needn't diffuse by vacancies, which can close up, above all when it's warm.", "method": "Plane-wave PAW DFT in our DFT code, in neutral cells at the host's own lattice, with a Gaussian smearing of 0.1 eV and no vibrational terms. r²SCAN relaxed the atoms to about 0.025 eV/Å, and ran climbing-image elastic bands to 0.06, at the one k-point (¼, ¼, ¼) and without the program's default test that a top has only one unstable direction. Its energies are single points with a search for lower electronic states, on a shifted 2×2×2 mesh, with a smooth cutoff centred on 510 eV, and are extrapolated to no smearing. PBEsol and RPBE have the same structures, scaled to the host's volume in that functional, with no relaxation or search of their own, so a very low barrier can come out negative. They start from r²SCAN's state, or for a foreign guest from V to Ni afresh, with a moment on it.", "search": "The learned potential PET-MAD-S 1.6 tried 24 random vacancies, each with up to three of its nearest like atoms. 23 stayed open at both ends of a hop with a barrier, and each took its easiest such hop. r²SCAN ran 12 of them for the host's own atom, and these are among those that it confirmed. So they aren't a fair sample of all its sites, and probably favour that atom over a guest. A guest starts from that atom's band. The potential also relaxed three bowed paths for it, and r²SCAN ran the lowest that went another way, if that was about as low. Other neighbours' hops, and the vacancy's way back round the guest, weren't tried.", "definitions": "The substitution energy is that of exchanging a host atom for the guest, with both elements as reservoirs. It and the binding count from any lower state to which the host relaxed once its atom was put back (host_settled_by_eV). A vacancy's formation energy is against its own element too. The binding is positive where the guest makes the vacancy cheaper to form. The barrier is the path's top over its start. The activation over the host's own atom is the guest's barrier, less that atom's on the same hop and less the binding. An element's reference is its crystal, relaxed in each functional: body-centred cubic W; hexagonal close-packed Ti. A rate is (kT/h) exp(−barrier/kT), with that prefactor assumed, for a guest that is already at the start. It ignores the hop back, and so is no rate of diffusion. Neighbours lie within 0.45 Å of the sum of the two covalent radii. Charges and volumes are Bader's, and are null where the program warned of unstable basins at or beside the guest, and for Be, whose charges proved erratic. Moments are Hirshfeld's, and in a host that is otherwise no magnet a small one on the cell alone may be an artefact. atoms_near lists those within 3.6 Å of the guest, by their x, y and z from it in Å. band is at the one k-point, and gives each image's distance of the guest from its start in Å, and its energy in eV. Of the other bands, an unfinished one was usually stopped as too high, so its top is no saddle, and one to no well ends under 0.05 eV below its top. band's_warnings are the program's own codes. estimated_change_at_a_relaxed_volume_eV comes from the pressures and the bulk modulus, and isn't included in any value.", "lab_check": "This sort of host hasn't been checked. In metallic glasses, changes between guests in the main method's mean activation over the host's own atom missed those in measured activation energies of diffusion by 105% of their size.", "known_errors": "Sites differ, and one guest's barriers in one host scatter by a median 60% of their mean. A missed path leaves a barrier too high. Twice as many bowed paths from another seed moved 48 barriers by a mean of 0.000 eV (0.0% of their mean size). Going from the one k-point to the mesh moved 1309 barriers of voids and vacancies by a mean of 0.05 eV (5% of their mean size), and a 3×3×3 mesh then moved 16 voids' barriers by a mean of 0.02 eV (1% of their mean size). VASP's r²SCAN, on the same structures, differed from 23 barriers by a mean of 0.005 eV (0.5% of their mean size). The test of a top's order left 13 voids' barriers unchanged, 12 of them in metallic glasses. Three more, in trial cells of nitrides, gave no comparison, as the repeat found a lower start. No larger cell was tried.", "the_host": {"cells": "3 periodic cells with no surface, chosen from four or five for a low energy and no strong Bragg peak, though so small a cell can be partly ordered or demixed. Learned potentials quenched them from the melt (NEP89, under 1 GPa, at about 2, 10 and 30 K/ps). The learned PET-MAD-S 1.6 annealed each briefly and kept whichever of 450 or more local disturbances, swaps of unlike atoms among them, lowered it, and r²SCAN relaxed it to about zero stress. Such a glass can still settle further, and a deposited film can be more porous, less pure or crystalline.", "atoms_in_a_cell": {"Si": 54, "Ti": 54}, "in_r²SCAN_without_spin": {"density_g_cm3": 4.21, "one_cell's_rough_bulk_modulus_GPa": 140, "states_at_the_Fermi_level_per_eV_and_atom": 0.58, "mean_Bader_charges_e": {"Si": -1.16, "Ti": 1.16}}}, "over_the_hops": {"on_Ti_sites": {"substitution_energy_eV": {"count": 4, "mean": {"r²SCAN": 1.26, "PBEsol": 1.2, "RPBE": 1.16}, "r²SCAN's_range": [1.04, 1.56], "r²SCAN's_standard_error": 0.11, "methods'_agreement_beyond_0.05_eV": {"on_each_member's_sign": {"agree": 4, "disagree": 0}, "on_each_pair's_order": {"agree": 6, "disagree": 0}}}, "binding_to_the_vacancy_eV": {"count": 2, "mean": {"r²SCAN": -0.13, "PBEsol": -0.08, "RPBE": -0.12}, "r²SCAN's_range": [-0.17, -0.08], "r²SCAN's_standard_error": 0.04, "methods'_agreement_beyond_0.05_eV": {"on_each_member's_sign": {"agree": 2, "disagree": 0}, "on_each_pair's_order": {"agree": 0, "disagree": 0, "too_close_to_tell": 1}}}, "barrier_eV": {"count": 3, "mean": {"r²SCAN": 1.26, "PBEsol": 1.25, "RPBE": 1.15}, "r²SCAN's_range": [1.09, 1.49], "r²SCAN's_standard_error": 0.12, "methods'_agreement_beyond_0.05_eV": {"on_each_member's_sign": {"agree": 3, "disagree": 0}, "on_each_pair's_order": {"agree": 3, "disagree": 0}}}, "activation_over_the_host's_own_atom_eV": {"count": 2, "mean": {"r²SCAN": 0.53, "PBEsol": 0.5, "RPBE": 0.51}, "r²SCAN's_range": [0.28, 0.78], "r²SCAN's_standard_error": 0.25, "methods'_agreement_beyond_0.05_eV": {"on_each_member's_sign": {"agree": 2, "disagree": 0}, "on_each_pair's_order": {"agree": 1, "disagree": 0}}}}}, "hops": [{"hop": 1, "cell": 1, "between_sites_of": "Ti", "barrier_eV": {"r²SCAN": 1.49, "PBEsol": 1.52, "RPBE": 1.36}, "end_over_start_eV": {"r²SCAN": -0.35, "PBEsol": -0.32, "RPBE": -0.33}, "substitution_energy_eV": {"r²SCAN": 1.14, "PBEsol": 1.07, "RPBE": 1.06}, "binding_to_the_vacancy_eV": {"r²SCAN": -0.08, "PBEsol": -0.06, "RPBE": -0.07}, "activation_over_the_host's_own_atom_eV": {"r²SCAN": 0.78, "PBEsol": 0.76, "RPBE": 0.72}, "barrier_of_the_host's_own_atom_eV": {"r²SCAN": 0.79, "PBEsol": 0.83, "RPBE": 0.7}, "vacancy's_formation_energy_with_no_guest_eV": {"r²SCAN": 2.57, "PBEsol": 2.69, "RPBE": 2.38}, "log10_of_the_hop's_rate_per_s": {"100 °C": {"r²SCAN": -7.2, "PBEsol": -7.7, "RPBE": -5.4, "spread": 2.3}, "400 °C": {"r²SCAN": 2.0, "PBEsol": 1.7, "RPBE": 3.0, "spread": 1.3}}, "in_r²SCAN": {"with_no_vacancy": {"distance_from_the_site_Å": 0.1, "neighbours": {"Si": {"count": 7, "shortest_Å": 2.56, "mean_Å": 2.78}, "Ti": {"count": 7, "shortest_Å": 2.77, "mean_Å": 2.98}}, "charge_e": -0.18, "volume_Å³": 18.9, "moment_μB": 0.0}, "at_the_start": {"neighbours": {"Si": {"count": 7, "shortest_Å": 2.56, "mean_Å": 2.78}, "Ti": {"count": 6, "shortest_Å": 2.79, "mean_Å": 2.96}}, "charge_e": -0.07, "volume_Å³": 19.0, "moment_μB": 0.0, "atoms_near": "Si -0.95 1.42 1.90; Si 2.16 1.31 -0.88; Si -1.58 -2.06 0.89; Si 2.00 -1.50 1.12; Ti 1.73 1.29 1.76; Si 0.52 -2.72 -0.48; Si -1.51 2.36 -0.45; Ti -1.28 -1.65 -1.95; Ti 0.11 1.63 -2.39; Ti -0.09 -0.93 2.76; Ti -2.83 0.26 0.64; Si -2.33 0.61 -1.90; Ti 0.75 3.33 0.17; Si 0.58 -0.59 -3.42"}, "at_the_top": {"neighbours": {"Si": {"count": 4, "shortest_Å": 2.5, "mean_Å": 2.56}, "Ti": {"count": 5, "shortest_Å": 2.71, "mean_Å": 3.11}}, "charge_e": -0.07, "volume_Å³": 21.7, "moment_μB": 0.0, "atoms_near": "Si 1.48 2.01 -0.17; Si -0.44 -2.48 0.31; Si 1.18 -1.20 1.96; Si -0.38 -0.10 -2.60; Ti -2.18 -1.16 -1.12; Ti -0.81 2.18 -1.57; Ti 0.85 1.68 2.41; Si 2.02 -2.63 -0.10; Ti 0.77 -2.33 -2.28; Si -2.42 -1.66 1.64"}, "moving_most_across_the_top": "the guest", "at_the_end": {"neighbours": {"Si": {"count": 7, "shortest_Å": 2.52, "mean_Å": 2.73}, "Ti": {"count": 7, "shortest_Å": 2.78, "mean_Å": 3.19}}, "charge_e": 0.15, "volume_Å³": 19.1, "moment_μB": 0.0}, "jump_Å": 3.13, "neighbours_left_behind": 8, "other_atoms_that_moved_over_1_Å": ["Ti 1.0"], "band": [[0.0, 0.0], [0.4, 0.53], [1.3, 1.43], [2.0, 0.69], [2.6, -0.06], [2.7, -0.12], [2.9, -0.26], [3.1, -0.34]], "moved_with_spin": false, "rise_in_the_cell's_pressure_from_start_to_top_GPa": 0.34, "estimated_change_at_a_relaxed_volume_eV": {"barrier": 0.01}}}, {"hop": 2, "cell": 1, "between_sites_of": "Ti", "no_binding": "The guest's places with and without the vacancy are 1.6 Å apart, so the difference between two sites might count as binding.", "doubts": ["At the start, the guest lies over 1 Å from its place in the hop of the host's own atom."], "barrier_eV": {"r²SCAN": 1.09, "PBEsol": 0.9, "RPBE": 0.96}, "end_over_start_eV": {"r²SCAN": 0.05, "PBEsol": 0.24, "RPBE": 0.11}, "substitution_energy_eV": {"r²SCAN": 1.29, "PBEsol": 1.2, "RPBE": 1.19}, "barrier_of_the_host's_own_atom_eV": {"r²SCAN": 0.69, "PBEsol": 0.48, "RPBE": 0.59}, "vacancy's_formation_energy_with_no_guest_eV": {"r²SCAN": 2.22, "PBEsol": 2.21, "RPBE": 2.04}, "log10_of_the_hop's_rate_per_s": {"100 °C": {"r²SCAN": -1.8, "PBEsol": 0.8, "RPBE": -0.1, "spread": 2.6}, "400 °C": {"r²SCAN": 5.0, "PBEsol": 6.4, "RPBE": 5.9, "spread": 1.4}}, "in_r²SCAN": {"with_no_vacancy": {"distance_from_the_site_Å": 0.0, "neighbours": {"Si": {"count": 8, "shortest_Å": 2.48, "mean_Å": 2.64}, "Ti": {"count": 7, "shortest_Å": 2.89, "mean_Å": 3.24}}, "charge_e": 0.06, "volume_Å³": 17.1, "moment_μB": 0.0}, "at_the_start": {"neighbours": {"Si": {"count": 6, "shortest_Å": 2.49, "mean_Å": 2.58}, "Ti": {"count": 5, "shortest_Å": 2.81, "mean_Å": 3.09}}, "charge_e": 0.01, "volume_Å³": 18.3, "moment_μB": 0.0, "atoms_near": "Si 1.30 -0.22 2.12; Si 0.84 2.17 -1.06; Si -2.04 1.16 1.11; Si 1.30 -2.17 0.59; Si -2.22 -1.34 -0.27; Si 0.33 0.07 -2.62; Ti 0.21 2.16 1.77; Ti -1.20 -0.78 2.42; Ti -0.07 -2.31 -1.65; Ti 2.93 1.58 0.70; Ti -1.76 3.08 -0.57"}, "at_the_top": {"neighbours": {"Si": {"count": 9, "shortest_Å": 2.43, "mean_Å": 2.78}, "Ti": {"count": 5, "shortest_Å": 2.96, "mean_Å": 3.21}}, "charge_e": 0.04, "volume_Å³": 18.2, "moment_μB": 0.0, "atoms_near": "Si -0.27 -2.22 0.95; Si 0.32 2.39 -0.62; Si -0.54 0.18 -2.47; Si 0.80 -0.15 2.45; Si 2.28 0.80 -1.37; Ti -0.70 -2.38 -1.62; Ti -0.36 2.21 1.99; Si -2.68 -1.40 0.04; Si 2.84 -0.83 0.67; Si -2.53 1.20 1.22; Si 1.73 -2.42 -0.88; Ti 2.43 1.74 1.16; Ti -1.71 -0.73 2.62"}, "moving_most_across_the_top": "the guest", "at_the_end": {"neighbours": {"Si": {"count": 7, "shortest_Å": 2.51, "mean_Å": 2.66}, "Ti": {"count": 6, "shortest_Å": 2.77, "mean_Å": 3.16}}, "charge_e": 0.0, "volume_Å³": 18.3, "moment_μB": 0.0}, "jump_Å": 2.24, "neighbours_left_behind": 5, "other_atoms_that_moved_over_1_Å": ["Si 1.2"], "band": [[0.0, 0.0], [0.0, 0.1], [0.1, 0.24], [0.2, 0.44], [0.7, 1.01], [1.2, 0.58], [1.4, 0.45], [1.7, 0.37], [1.9, 0.26], [2.2, 0.13], [2.2, 0.09]], "moved_with_spin": false, "rise_in_the_cell's_pressure_from_start_to_top_GPa": -0.16, "estimated_change_at_a_relaxed_volume_eV": {"barrier": -0.02}}}, {"hop": 3, "cell": 2, "between_sites_of": "Ti", "no_barrier": "Beside this guest, a host atom (Si) moved into the vacancy, so the guest doesn't make this hop.", "no_binding": "The vacancy didn't stay open beside this guest.", "substitution_energy_eV": {"r²SCAN": 1.04, "PBEsol": 0.99, "RPBE": 0.98}, "barrier_of_the_host's_own_atom_eV": {"r²SCAN": 1.09, "PBEsol": 1.05, "RPBE": 1.0}, "vacancy's_formation_energy_with_no_guest_eV": {"r²SCAN": 1.97, "PBEsol": 2.03, "RPBE": 1.84}, "in_r²SCAN": {"with_no_vacancy": {"distance_from_the_site_Å": 0.1, "neighbours": {"Si": {"count": 5, "shortest_Å": 2.49, "mean_Å": 2.62}, "Ti": {"count": 8, "shortest_Å": 2.82, "mean_Å": 3.02}}, "charge_e": -0.25, "volume_Å³": 19.4, "moment_μB": 0.0}, "at_the_start": {"neighbours": {"Si": {"count": 6, "shortest_Å": 2.44, "mean_Å": 2.55}, "Ti": {"count": 7, "shortest_Å": 2.82, "mean_Å": 3.01}}, "charge_e": -0.2, "volume_Å³": 17.7, "moment_μB": 0.0, "cell's_moment_μB": 0.4, "atoms_near": "Si 2.14 -0.11 -1.16; Si -0.28 -2.28 0.91; Si -2.12 1.32 0.58; Si -1.35 -1.64 -1.47; Si -1.30 1.54 -1.62; Si 2.28 0.96 0.96; Ti 0.14 2.46 1.38; Ti 0.73 -0.26 2.77; Ti 0.12 -0.08 -2.88; Ti -2.70 -1.24 0.63; Ti 1.14 2.43 -1.51; Ti 1.14 -2.41 -1.64; Ti 2.60 -1.68 0.97"}}}, {"hop": 4, "cell": 3, "between_sites_of": "Ti", "barrier_eV": {"r²SCAN": 1.19, "PBEsol": 1.33, "RPBE": 1.14}, "end_over_start_eV": {"r²SCAN": -0.64, "PBEsol": -0.47, "RPBE": -0.56}, "substitution_energy_eV": {"r²SCAN": 1.56, "PBEsol": 1.52, "RPBE": 1.42}, "binding_to_the_vacancy_eV": {"r²SCAN": -0.17, "PBEsol": -0.1, "RPBE": -0.18}, "activation_over_the_host's_own_atom_eV": {"r²SCAN": 0.28, "PBEsol": 0.24, "RPBE": 0.29}, "barrier_of_the_host's_own_atom_eV": {"r²SCAN": 1.08, "PBEsol": 1.18, "RPBE": 1.02}, "vacancy's_formation_energy_with_no_guest_eV": {"r²SCAN": 2.47, "PBEsol": 2.56, "RPBE": 2.29}, "log10_of_the_hop's_rate_per_s": {"100 °C": {"r²SCAN": -3.2, "PBEsol": -5.1, "RPBE": -2.5, "spread": 2.6}, "400 °C": {"r²SCAN": 4.2, "PBEsol": 3.2, "RPBE": 4.6, "spread": 1.4}}, "in_r²SCAN": {"with_no_vacancy": {"distance_from_the_site_Å": 0.4, "neighbours": {"Si": {"count": 7, "shortest_Å": 2.53, "mean_Å": 2.59}, "Ti": {"count": 7, "shortest_Å": 3.06, "mean_Å": 3.32}}, "charge_e": 0.06, "volume_Å³": 18.1, "moment_μB": 0.0}, "at_the_start": {"neighbours": {"Si": {"count": 8, "shortest_Å": 2.57, "mean_Å": 2.71}, "Ti": {"count": 5, "shortest_Å": 3.09, "mean_Å": 3.29}}, "charge_e": 0.21, "volume_Å³": 18.7, "moment_μB": 0.0, "atoms_near": "Si 0.42 2.40 -0.79; Si -1.81 -0.53 -1.79; Si 1.87 1.64 0.98; Si 1.83 -1.35 -1.46; Si 0.27 -1.07 2.48; Si 0.23 0.16 -2.73; Si -1.35 -2.34 -0.44; Si -2.67 1.20 0.07; Ti -1.80 0.50 2.46; Ti 0.93 -2.95 0.56; Ti 3.09 -0.49 0.70; Ti 2.58 1.15 -1.85"}, "at_the_top": {"neighbours": {"Si": {"count": 5, "shortest_Å": 2.55, "mean_Å": 2.58}, "Ti": {"count": 4, "shortest_Å": 2.82, "mean_Å": 3.04}}, "charge_e": 0.04, "volume_Å³": 20.6, "moment_μB": 0.0, "atoms_near": "Si -2.35 -0.99 -0.02; Si 2.26 -0.64 1.01; Si 1.50 0.66 -1.98; Si -0.15 2.41 0.93; Si -2.13 1.58 -0.08; Ti -1.39 0.09 -2.46; Ti 2.23 1.89 0.25; Ti -0.22 2.53 -1.68; Si 0.54 -1.88 -2.59; Ti -1.55 -1.64 2.47; Si -1.01 0.71 3.24; Si -1.39 -2.81 -1.73"}, "moving_most_across_the_top": "the guest", "at_the_end": {"neighbours": {"Si": {"count": 6, "shortest_Å": 2.49, "mean_Å": 2.55}, "Ti": {"count": 7, "shortest_Å": 2.88, "mean_Å": 3.19}}, "charge_e": 0.06, "volume_Å³": 19.1, "moment_μB": 0.0}, "jump_Å": 2.96, "neighbours_left_behind": 8, "other_atoms_that_moved_over_1_Å": [], "band": [[0.0, 0.0], [0.4, 0.18], [0.9, 0.78], [1.5, 0.61], [1.4, 0.19], [1.5, 0.86], [1.8, 0.96], [2.2, 1.11], [2.6, 0.44], [2.9, -0.35], [3.0, -0.69]], "moved_with_spin": false, "rise_in_the_cell's_pressure_from_start_to_top_GPa": 0.73, "estimated_change_at_a_relaxed_volume_eV": {"barrier": 0.01}}}], "run_times": ["r²SCAN relaxations and elastic bands in our DFT code, for a hop into a vacancy, 4 runs (107 atoms): 23 to 32 s each on one H200.", "searches for lower electronic states, and single points in r²SCAN, PBEsol and RPBE, in our DFT code, 6 runs (107 to 108 atoms): 31 to 106 s each on one H200.", "a search for paths on the learned potential PET-MAD-S 1.6, 4 runs (107 atoms): 484 to 560 s each on 4 vCPUs (AMD EPYC).", "r²SCAN relaxations and elastic bands in our DFT code, for a hop into a vacancy, 4 runs (107 atoms): 309 to 1,046 s each on 16 vCPUs (AMD EPYC, AMD EPYC 9R45, Intel Xeon).", "searches for lower electronic states, and single points in r²SCAN, PBEsol and RPBE, in our DFT code, 8 runs (107 to 108 atoms): 526 to 5,864 s each on 16 vCPUs (AMD EPYC, AMD EPYC 9755).", "r²SCAN relaxations in our DFT code, of a guest on the host's site, 4 runs (108 atoms): 100 to 213 s each on 8 vCPUs (AMD EPYC, Intel Xeon).", "r²SCAN relaxation of an element's crystal in our DFT code, 2 runs (1 to 2 atoms): 9 to 12 s each on 8 vCPUs (AMD EPYC).", "PBEsol relaxation of an element's crystal in our DFT code, 2 runs (1 to 2 atoms): 7 to 8 s each on 8 vCPUs (AMD EPYC).", "RPBE relaxation of an element's crystal in our DFT code, 2 runs (1 to 2 atoms): 8 s each on 8 vCPUs (AMD EPYC).", "searches for lower electronic states, and single points in r²SCAN, PBEsol and RPBE, in our DFT code (108 atoms): 35 s on one H100."]}